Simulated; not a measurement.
{"formula": "Ca2CoSi2", "space_group": "C2/m", "property": "orbital make-up of the electronic states", "method": {"name": "r²SCAN, with Löwdin's projections of the states", "program": "our DFT code", "known_error": "In our tests on 61 crystals, our DFT code and VASP agreed within 0.05 eV on a centre and 1 point on a share nine times in ten, but another choice of orbitals often changes a share by 10 to 60% of itself, and typically moves a centre by 0.1 eV, or by 0.3 for an early metal's d and 0.7 for a metal's p."}, "notes": ["Our DFT code projects the states on free atoms' orbitals, made orthogonal by Löwdin's method, and our own script averages over energy, so counts and shares are approximate.", "A shell's centre is the mean energy of the middle 80% of its filled states, over all its element's atoms, and its marks are the means around their 10% and 90% points. Its count includes its share of the bonds, so a formally empty shell has one too.", "Energies are from the Fermi level, and states are counted down to −12 eV, or −17 for Si 3p. A shell may have gaps between its marks, so its centre is a mean and needn't be a level. Weight in a distant band can pull a mark far out, and the centre too.", "Densities of states are of both spins, and are converged to about 5%, except beside narrow peaks and in dips. Those at the Fermi level are averaged over about 0.1 eV, so beside a steep edge they take in its tail.", "The rest of the states lies in shells that aren't named, such as most elements' outer s, or in no orbital, as between the atoms. Most metals' empty p shells aren't projected on, so their neighbours' counts and shares take in part of that weight.", "The empty d shell of Ca is projected on for the shares, and not for the counts.", "The d shell of Ca is wide enough to take in part of the neighbours' states, so its weight at the Fermi level can be too high.", "The remaining notes are on the crystal's structure and ground state.", "r²SCAN puts the magnetic metals Cr, Fe and Co too low in energy beside many of their compounds, so one that has been made can seem unstable, most of all where that element is among its competing phases."], "caution": "The crystal's structure or ground state is in some doubt; see the notes after the results.", "structure": {"cell": {"a": 10.885, "b": 4.177, "c": 10.15, "beta": 120.45}, "sites": [["Ca", "4i", -0.0045, 0, 0.3288], ["Ca", "4i", 0.1878, 0, 0.1046], ["Co", "4i", 0.277, 0, 0.6233], ["Si", "4i", 0.3319, 0, 0.4353], ["Si", "4i", 0.5042, 0, 0.1254]], "relaxed_in": "r²SCAN", "starting_structure": "a guess, made by putting other elements into a structure that a learned potential had relaxed, and scaling its cell"}, "values": {"filled_shells": {"Co 3d": {"electrons_per_atom": 8.0, "centre_eV": -1.89, "lower_mark_eV": -3.3, "upper_mark_eV": -0.6}, "Si 3p": {"electrons_per_atom": 3.5, "centre_eV": -2.42, "lower_mark_eV": -4.7, "upper_mark_eV": -0.7}}, "states_at_the_fermi_level_per_eV_per_atom": 0.44, "mean_states_per_eV_per_atom_in_ranges_from_the_fermi_level": {"−1.5 to 0 eV": 0.78, "−0.3 to 0 eV": 0.48, "0 to 0.3 eV": 0.38, "0 to 1.5 eV": 0.54}, "shares_at_the_fermi_level_percent": {"Co 3d": 36, "Si 3p": 28, "Ca 3d": 26, "the rest": 10}, "states_at_the_fermi_level_per_eV_per_atom_of_its_element": {"Ca 3d": 0.29, "Co 3d": 0.79, "Si 3p": 0.31}}, "ground_state": {"method": "r²SCAN", "program": "our DFT code", "energy_above_hull_meV_per_atom": 106, "magnetic_order": "antiferromagnetic"}, "notes_on_the_results": {"notes": ["Within 1.5 eV of the Fermi level the density of states, per eV and atom and averaged over about 0.1 eV, is highest (1.17) at −0.85 eV. It stays above half of that from −1.08 to −0.43 eV. Within 1.5 eV of the Fermi level it is lowest (0.35) at +0.15 eV.", "The remaining notes are on the crystal's structure and ground state.", "DFT often gives a metal weak moments that the real one lacks, so this one's may not be real."]}, "run_times": {"this_property": ["Our DFT code, r²SCAN single point with density of states, 2 runs (20 atoms, 140 k-points, 864-point k-mesh for the density of states, spin-polarised): 5.9 to 6.7 min each on 16 vCPUs.", "Of these, the runs added for the analysis of the shells (methods run: r²SCAN) used 1.8 vCPU-hours.", "Of these, the runs added for the analysis of the Fermi level (methods run: r²SCAN) used 94 vCPU-minutes.", "A calculation may also rest on runs that weren't added for it."]}}